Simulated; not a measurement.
{"formula": "C12H6Br4", "space_group": "C2/c", "property": "Bader charges", "method": {"name": "r²SCAN+rVV10, with Bader's analysis of the density", "program": "our DFT code", "known_error": "In our tests on over 100 crystals, our DFT code's and VASP's mean charges of an element differed by 0.01 e in the median, and by about 0.3 e at most, in perchlorates, where our DFT code's match a calculation with all the electrons."}, "notes": ["Sites are numbered by element in the order of the structure's list, and are given only where an element's atoms differ by 0.05 e or more.", "A Bader charge is not an oxidation state: in a salt it's usually smaller, and in an alloy it also counts how the atoms share the space.", "Our own script averages the atoms' charges, and gives any maximum of the density on a bond between two like atoms of a non-metal or metalloid to those atoms.", "The remaining notes are on the crystal's structure and ground state.", "In a crystal of molecules, the gap in r²SCAN+rVV10 was typically 35 to 45% narrower than by G₀W₀ in our tests."], "values": {"mean_charges_e": {"C": -0.02, "H": 0.09, "Br": -0.08}, "charges_of_unlike_sites_e": {"C1": 0.01, "C2": 0.06, "C3": -0.1, "C4": 0.02, "C5": 0.02, "C6": -0.1}, "mean_basin_volumes_Å3": {"C": 10.2, "H": 6.5, "Br": 36.9}}, "structure": {"cell": {"a": 16.639, "b": 7.196, "c": 11.096, "beta": 110.9}, "sites": [["C", "8f", 0.0073, 0.2175, 0.3195], ["C", "8f", 0.0339, 0.2274, 0.584], ["C", "8f", 0.0449, 0.2753, 0.008], ["C", "8f", 0.059, 0.2722, 0.1387], ["C", "8f", 0.0871, 0.1666, 0.4101], ["C", "8f", 0.0987, 0.1738, 0.5399], ["H", "8f", 0.0451, 0.232, 0.6861], ["H", "8f", 0.1206, 0.3138, 0.2081], ["H", "8f", 0.1389, 0.1209, 0.3796], ["Br", "8f", 0.1366, 0.3448, 0.9538], ["Br", "8f", 0.2065, 0.1065, 0.6649]], "relaxed_in": "r²SCAN+rVV10", "starting_structure": "a measured one from the Crystallography Open Database"}, "ground_state": {"method": "r²SCAN+rVV10", "program": "our DFT code", "energy_above_hull_meV_per_atom": 190, "magnetic_order": "none"}, "run_times": {"this_property": ["Our DFT code, r²SCAN+rVV10 single point with Bader charges (44 atoms, 72 k-points): 32 s on 16 vCPUs (Intel Xeon)."]}}